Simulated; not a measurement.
{"formula": "Cs3La3US8", "space_group": "R-3m", "property": "relaxed structure and formation energy", "method": {"name": "r²SCAN+rVV10", "program": "dft", "known_error": "On compounds of Pa to Cm in our tests, with or without rVV10, it missed over 50 measured formation enthalpies by 0.07 to 0.08 eV per atom and 147 volumes by 2.2% on average. Its competing phases and elements may have used any of our builds. Put on one zero, their energies agreed within 0.13 meV per atom in nine of ten, but about one magnetic run in fifty ended in another state."}, "notes": ["A learned potential took the relaxation's first steps, and DFT finished it. No distortion of lower symmetry was looked for, except any that an order of spins or orbitals brings, so the crystal may be unstable against one.", "The values with spin–orbit coupling rest on a further run, with no atom moved and the spins started along c. All the others leave it out. With Pa to Cm we haven't tested the coupling's effect on the formation energy against measurement, and it can differ much between functionals and between programs.", "The hull is built from a list of measured and predicted phases of these elements, in the same method. Most of those were relaxed by a learned potential and then loosely by DFT, which in a few left the potential's cell as it was.", "In our tests the cohesive energies of Th to Cm missed by up to 1 eV per atom.", "A label such as S1 counts that element's sites, in the structure's order.", "The formation energy is relative to bcc Cs, double hcp La, α-U and orthorhombic S₈.", "Our list of phases has no other structure of this formula, so none was compared.", "A partly filled 5f shell has several states in r²SCAN, and a calculation can end in one that is up to 0.1 eV per atom above the lowest, with another gap and another ranking of the magnetic orders.", "The moments on uranium are the spins alone, without the orbital moment, which opposes the spin and is usually as large or larger. The real moments on uranium, and their order, may be quite different, or they may vanish.", "Uranium has no stable isotope, so this crystal is radioactive.", "r²SCAN+rVV10 can choose the wrong magnetic order, or give one to a crystal that really has none."], "caution": "Some of these results are doubtful; see the notes after them.", "values": {"formation_energy_eV_per_atom": -2.107, "energy_above_hull_meV_per_atom": 24, "cohesive_energy_eV_per_atom": 5.15, "band_gap_eV": 0.59, "gap_is_direct": false, "least_direct_gap_eV": 0.73, "density_g_per_cm3": 4.3, "volume_Å3_per_atom": 33.76, "magnetic_order": "ferromagnetic", "kind_of_order_is_decided_in_this_method": false, "net_moment_μB_per_formula_unit": 2.0, "formation_energy_with_spin_orbit_eV_per_atom": -2.11, "band_gap_with_spin_orbit_eV": 0.52, "dimensions_of_bonding": 3, "is_polar": false, "nearest_neighbours_Å": {"U–S": 2.74, "La–S": 2.89, "Cs–S": 3.52}, "neighbours": {"Cs": "6 S (2 at 3.52 and 4 at 3.53 Å)", "La": "6 S (2 at 2.89 and 4 at 2.91 Å) [LaS₆ octahedron, angles 80 to 100°]", "U": "6 S at 2.74 Å [US₆ octahedron, angles 86 to 94°]", "S1": "3 La at 2.89 Å and 3 Cs at 3.52 Å", "S2": "1 U at 2.74 Å, 2 La at 2.91 Å and 2 Cs at 3.53 Å"}, "lowest_mixture_of_other_formulas": [{"formula": "CsLaS2", "space_group": "P6_3/mmc", "share_of_atoms": 0.622, "formation_energy_eV_per_atom": -2.196, "structure_is_by_analogy": true}, {"formula": "Cs2U2S5", "space_group": "Cmce", "share_of_atoms": 0.2, "formation_energy_eV_per_atom": -1.762, "structure_is_from": "Alexandria"}, {"formula": "La2US5", "space_group": "Pnma", "share_of_atoms": 0.178, "formation_energy_eV_per_atom": -2.323, "structure_is_from": "the Materials Project"}], "energy_above_that_mixture_meV_per_atom": 24}, "structure": {"cell": {"a": 8.489, "c": 24.341}, "sites": [["Cs", "9d", 0.5, 0, 0.5], ["La", "9e", 0.5, 0, 0], ["U", "3a", 0, 0, 0], ["S", "6c", 0, 0, 0.2707], ["S", "18h", 0.1578, 0.8422, 0.0598]], "relaxed_in": "r²SCAN+rVV10", "before_relaxation": {"source": "a calculated one from the Alexandria database", "space_group": "R-3m", "cell": {"a": 8.538, "c": 24.562}, "sites": [["Cs", "9d", 0.5, 0, 0.5], ["La", "9e", 0.5, 0, 0], ["U", "3a", 0, 0, 0], ["S", "6c", 0, 0, 0.2715], ["S", "18h", 0.157, 0.843, 0.0587]]}}, "notes_on_the_results": {"notes": ["Through its 6 S, La shares edges with 4 La and 2 U. Through its 6 S, U shares edges with 6 La. That count leaves out Cs.", "The relaxed crystal is itself among the listed phases, one from Alexandria.", "The magnetic order is undecided, since an order that lay near or below parallel spins in rougher runs has no final run on this structure.", "A distortion to a lower symmetry shifts atoms by up to 0.01 Å, which is averaged out in the structure that is given. Before that averaging, U has 6 S (2 at 2.72 and 4 at 2.75 Å).", "The band gap is indirect, from Γ to the zone-boundary point k = (0, 0.5, 1). Both edges of the gap belong to the majority spin. The least direct gap within one spin lies at the zone-boundary point k = (0, 0.5, 1). r²SCAN puts the filled 5f levels of uranium too high and the empty ones too low, so the real gap may be much wider than r²SCAN's. Here k is in the reciprocal axes of the conventional cell.", "Spin–orbit coupling changes the gap by at most a third, and on average narrows the direct gaps by under a third of the least one, so the bands are taken not to be inverted by it."]}, "run_times": {"relaxation_and_ground_state": ["The learned potential PET-OMat, first guess at the structure, which DFT may not use (15 atoms): 11 s on 4 vCPUs (AMD EPYC).", "r²SCAN+rVV10 single point, 2 runs (15 atoms, 25 k-points, spin-polarised): 45 s (light settings) and 78 s on 4 vCPUs (Intel Xeon).", "r²SCAN+rVV10 single point, 5 runs (spin-polarised): from 30 s (15 atoms, 108 k-points, light settings) to 54 s (15 atoms, 200 k-points) on 16 vCPUs (Intel Xeon), summing to 3.4 min.", "r²SCAN+rVV10 relaxation, 3 runs (spin-polarised): from 2.1 min (15 atoms, 108 k-points, 5 steps) to 7.7 min (30 atoms, 18 k-points, 5 steps) on 16 vCPUs (Intel Xeon), summing to 14 min.", "r²SCAN+rVV10 single point, 10 runs: from 6 s (15 atoms, 108 k-points, light settings) to 97 s (30 atoms, 48 k-points, spin-polarised) on 16 vCPUs, summing to 6.0 min.", "r²SCAN+rVV10 single point with band energies, 3 runs (15 atoms, spin-polarised): from 13 s (24 k-points, bands at 16 k-points) to 77 s (84 k-points, bands at 99 k-points) on 16 vCPUs, summing to 2.2 min.", "r²SCAN+rVV10+SOC single point with band energies, 2 runs (15 atoms, 24 k-points): 28 s (with a search for the band edges over many further k-points) and 85 s (bands at 16 k-points) on 16 vCPUs.", "Together these used 7.5 vCPU-hours."]}}